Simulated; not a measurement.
{"material": "amorphous SiO₂/largely crystalline HfO₂ with an oxide layer of 75% Y and 25% Ga", "family": "dipole layers between amorphous silica and largely crystalline hafnia", "design": {"dopant": "Ga", "codopant": "Y", "share": 75}, "added_cations_1e14_per_cm2": {"Ga": 1.81, "Y": 5.44}, "method": "Learned potentials made this structure. NEP89 quenched the two films, and PET-MAD relaxed them, and then, with every mass set to 25 u, melted the middle of the stack at 5000 K, held it at 3200 K for 4.5 ps, cooled it to 1400 K in 9 ps and then to 100 K, and relaxed it. r²SCAN at 500 eV (PAW, Γ point, dipole correction) then relaxed it for up to 12 steps, towards 0.12 eV/Å. Atoms tagged 0 stayed where the potentials put them, and those tagged 2 moved as one body. The undoped stacks' and crystalline oxides' values were calculated beforehand in the DFT code, with the same PAW files. A threshold shift is the vacuum step of a blank, which is the same stack with a layer of HfO₂, less this stack's.", "check_against_measurements": "This method missed its check: for six elements, differences between mean shifts were 0.32 V off, where 0.25 was allowed and predicting no change gives 0.44. That supports a large change's direction, and not its size. The other quantities are unchecked. No measured shift was compared for Ga. Measured with Y alone, in other stacks: −0.14 V for 0.1 nm of its oxide, and −0.22 V for 0.7 nm (Zheng et al., IEEE Transactions on Electron Devices, 2022).", "limits": "There is no silicon channel, gate metal or fixed charge, and the layer was put at the interface by hand. The potentials have no explicit long-range electrostatics. PET-MAD's energies favour large dipoles more than r²SCAN's do, so it probably exaggerates differences between layers. The slab's free faces can set its gap. The melt's height is fixed by an assumed volume for each oxide, which the added thickness mostly repeats.", "note": "This is one small glass. Its step scatters from glass to glass by 0.6 to 1.2 V, depending on the layer, so only the mean of many is a prediction. A state's shares are as the DFT code divides it among the atoms, and another division would give other shares.", "zero_of_the_shifts": "The blank only adds HfO₂ to HfO₂, which should shift nothing, yet its vacuum step lies 0.26 ± 0.05 V from that of the stack with no layer, for an unknown cause. So the zero of these shifts is unsure by about that much, and those from the blank were mostly more negative than the measured ones. This layer's mean shift is negative from the blank and positive from the stack with no layer, so the calculation doesn't show which way it moves a threshold.", "threshold_shift_of_all_cells_V": {"mean": -0.229, "standard_error": 0.067, "cells": 128, "mean_from_the_stack_with_no_layer": 0.036}, "r2SCAN": {"vacuum_step_hafnia_less_silica_eV": -0.716, "slab_gap_eV": 4.279, "highest_filled_state_shares": {"Si": 0.0, "O": 0.94, "Hf": 0.04, "Ga": 0.0, "Y": 0.02}, "lowest_empty_state_shares": {"Si": 0.0, "O": 0.39, "Hf": 0.6, "Ga": 0.0, "Y": 0.01}, "threshold_shift_V": -0.532, "largest_force_left_eV_per_angstrom": 0.067, "dopants": {"Ga": {"effective_coordination_number": 3.93, "oxygen_bond_angstrom": 1.876, "share_of_its_oxygens_on_Si": 0.0, "share_of_its_oxygens_on_Hf": 0.62}, "Y": {"effective_coordination_number": 5.39, "oxygen_bond_angstrom": 2.295, "share_of_its_oxygens_on_Si": 0.28, "share_of_its_oxygens_on_Hf": 0.6}}, "Si_O_Si_bridges": 45, "oxygens_on_one_Si": 6, "O_O_bonds": 0}, "structure_from_the_learned_potentials": {"cell_angstrom": [10.5, 10.5, 29.0], "elements": "Si O O O O O O Si O Si O O Si O Si Si O O O O O O O Si O Si Si Si O Si O O Si O Si O O O Si Si O O O O O O Si Si O O O O O O Si Si O O O O O Si Si O O O O Si O Si O Si Hf O O Hf O O Hf Hf Hf O O Hf O O Hf O O O O O O Hf Hf O O Hf O O O O O O O O Hf O O Hf O O Hf Hf O O Hf O O O O O O Hf O Hf O O O Hf O O O Hf Hf Hf Hf O O O O O Hf Hf O O Ga Ga Y O Y O O O O O O O Y Y Y O Y O", "tags": "11101010101011101001100101010110001111101001011000011100110100110100000121111222111222112121221211121112111222122122121122212111121221212121222211111111111111111111", "positions_angstrom": [[9.99, 3.348, 10.31], [2.965, 10.416, 10.723], [0.641, 5.329, 13.601], [4.388, 4.452, 6.129], [2.743, 8.141, 11.808], [7.135, 4.186, 6.062], [6.972, 2.679, 12.206], [8.097, 5.47, 6.437], [9.604, 2.562, 11.738], [2.338, 1.19, 5.873], [6.336, 1.456, 9.858], [5.652, 2.505, 7.506], [5.789, 7.264, 9.668], [7.048, 6.248, 10.036], [0.785, 5.602, 12.011], [0.326, 8.301, 8.498], [8.441, 8.576, 11.898], [5.387, 7.601, 8.107], [7.51, 8.94, 7.04], [6.798, 0.109, 12.043], [4.15, 8.808, 14.552], [2.685, 3.723, 7.841], [7.8, 0.941, 7.631], [8.406, 3.183, 12.798], [9.202, 10.196, 5.485], [6.179, 1.486, 11.482], [0.176, 9.542, 5.816], [3.491, 6.717, 11.702], [9.549, 5.746, 5.736], [3.134, 1.425, 11.313], [2.336, 5.618, 11.566], [5.148, 8.707, 5.845], [6.307, 1.23, 8.278], [0.181, 9.492, 7.43], [1.998, 9.171, 10.815], [4.228, 6.48, 13.138], [9.642, 8.196, 9.603], [4.485, 6.684, 10.441], [7.459, 4.932, 9.17], [5.132, 10.328, 6.101], [9.529, 5.293, 16.028], [1.743, 5.409, 5.901], [5.978, 4.854, 8.343], [8.528, 7.854, 15.914], [0.517, 6.892, 7.708], [3.209, 2.212, 9.861], [5.056, 7.632, 13.941], [0.481, 6.482, 6.134], [0.49, 7.967, 5.348], [2.345, 2.781, 5.416], [3.814, 0.568, 5.556], [6.245, 8.675, 10.344], [1.704, 8.521, 9.358], [0.102, 4.743, 10.85], [2.765, 4.144, 6.271], [6.256, 7.944, 6.776], [8.386, 3.744, 9.862], [4.696, 7.528, 19.64], [8.501, 5.274, 8.013], [4.632, 1.612, 11.915], [6.557, 0.323, 5.438], [7.849, 10.387, 6.369], [6.894, 9.044, 11.779], [0.504, 9.512, 11.424], [1.267, 0.123, 5.244], [0.622, 2.646, 9.331], [5.297, 0.058, 7.727], [2.272, 2.344, 8.586], [1.971, 1.234, 7.457], [5.749, 4.013, 6.952], [7.004, 6.656, 6.157], [9.859, 8.366, 11.208], [10.013, 2.153, 23.321], [4.853, 2.136, 18.125], [6.77, 10.252, 15.493], [0.454, 5.358, 19.548], [7.458, 9.088, 18.137], [3.615, 3.902, 23.748], [2.172, 7.4, 22.226], [4.763, 5.65, 23.314], [3.166, 6.866, 18.439], [8.875, 2.466, 14.174], [1.719, 7.354, 19.979], [10.011, 5.652, 23.33], [6.013, 5.651, 21.729], [6.055, 0.4, 23.695], [0.878, 2.224, 19.581], [10.123, 3.559, 18.812], [8.863, 7.403, 23.756], [3.635, 0.818, 16.216], [8.866, 0.409, 23.756], [2.162, 0.338, 20.029], [8.864, 3.901, 23.751], [4.762, 9.148, 23.32], [0.922, 9.26, 19.514], [0.762, 9.146, 21.744], [10.154, 0.534, 19.725], [6.506, 8.645, 16.401], [0.994, 7.822, 15.529], [0.806, 3.904, 23.694], [4.494, 5.301, 18.466], [7.188, 7.45, 20.18], [10.162, 9.13, 18.002], [3.29, 9.149, 21.932], [2.446, 9.091, 18.015], [1.366, 10.41, 15.373], [2.659, 8.969, 15.882], [8.542, 2.153, 21.932], [0.806, 0.402, 23.694], [7.428, 7.402, 22.223], [9.498, 6.425, 18.861], [3.615, 7.4, 23.747], [10.014, 9.152, 23.331], [6.128, 5.836, 19.56], [8.541, 9.154, 21.945], [3.287, 5.651, 21.931], [8.722, 0.156, 18.395], [0.769, 2.151, 21.739], [1.879, 3.881, 20.178], [7.376, 0.354, 20.096], [0.761, 5.655, 21.742], [3.294, 2.149, 21.938], [6.056, 3.907, 23.695], [6.223, 2.034, 19.558], [3.615, 0.398, 23.751], [5.988, 9.106, 19.617], [3.351, 3.926, 15.881], [6.874, 3.94, 19.997], [1.605, 5.608, 17.961], [7.429, 0.403, 22.228], [2.036, 1.86, 17.997], [8.54, 5.654, 21.941], [6.055, 7.397, 23.69], [10.08, 9.434, 15.745], [7.426, 3.904, 22.222], [3.581, 0.472, 18.364], [4.762, 2.15, 23.327], [0.812, 2.896, 15.499], [6.016, 2.157, 21.744], [5.006, 9.433, 17.621], [0.805, 7.403, 23.704], [6.016, 9.146, 21.737], [2.177, 3.9, 22.222], [2.178, 0.399, 22.223], [6.701, 3.525, 15.923], [3.376, 6.94, 16.459], [2.421, 2.316, 16.208], [8.699, 6.493, 17.264], [5.82, 1.571, 16.167], [6.882, 6.183, 17.645], [8.984, 3.015, 16.358], [8.355, 4.781, 12.983], [6.171, 8.197, 12.927], [9.46, 0.761, 16.615], [9.67, 9.988, 13.981], [4.875, 0.336, 19.889], [2.006, 1.756, 12.37], [10.418, 7.031, 11.976], [5.232, 5.073, 16.35], [0.328, 1.326, 13.73], [1.537, 5.322, 15.744], [7.483, 1.786, 17.936], [9.159, 6.368, 14.08], [5.904, 6.968, 15.165]]}, "structure_after_r2SCAN": {"cell_angstrom": [10.5, 10.5, 29.0], "elements": "Si O O O O O O Si O Si O O Si O Si Si O O O O O O O Si O Si Si Si O Si O O Si O Si O O O Si Si O O O O O O Si Si O O O O O O Si Si O O O O O Si Si O O O O Si O Si O Si Hf O O Hf O O Hf Hf Hf O O Hf O O Hf O O O O O O Hf Hf O O Hf O O O O O O O O Hf O O Hf O O Hf Hf O O Hf O O O O O O Hf O Hf O O O Hf O O O Hf Hf Hf Hf O O O O O Hf Hf O O Ga Ga Y O Y O O O O O O O Y Y Y O Y O", "tags": "11101010101011101001100101010110001111101001011000011100110100110100000121111222111222112121221211121112111222122122121122212111121221212121222211111111111111111111", "positions_angstrom": [[9.954, 3.274, 10.199], [3.046, 10.321, 10.748], [0.761, 5.094, 13.358], [4.388, 4.452, 6.129], [2.753, 7.995, 11.731], [7.135, 4.186, 6.062], [7.011, 2.572, 12.192], [8.097, 5.47, 6.437], [9.621, 2.469, 11.61], [2.338, 1.19, 5.873], [6.352, 1.407, 9.857], [5.652, 2.505, 7.506], [5.84, 7.234, 9.633], [7.083, 6.209, 10.034], [0.818, 5.487, 11.8], [0.326, 8.301, 8.498], [8.464, 8.456, 11.868], [5.387, 7.601, 8.107], [7.51, 8.94, 7.04], [6.796, -0.003, 12.03], [4.171, 8.538, 14.326], [2.685, 3.723, 7.841], [7.8, 0.941, 7.631], [8.47, 3.067, 12.723], [9.202, 10.196, 5.485], [6.205, 1.392, 11.474], [0.176, 9.542, 5.816], [3.486, 6.569, 11.537], [9.549, 5.746, 5.736], [3.178, 1.354, 11.279], [2.333, 5.498, 11.244], [5.148, 8.707, 5.845], [6.307, 1.23, 8.278], [0.181, 9.492, 7.43], [2.046, 9.099, 10.795], [4.208, 6.22, 12.954], [9.655, 8.213, 9.6], [4.522, 6.628, 10.33], [7.46, 4.895, 9.158], [5.132, 10.328, 6.101], [9.665, 5.015, 15.853], [1.743, 5.409, 5.901], [5.978, 4.854, 8.343], [8.592, 7.574, 15.688], [0.517, 6.892, 7.708], [3.232, 2.139, 9.829], [5.072, 7.361, 13.731], [0.481, 6.482, 6.134], [0.49, 7.967, 5.348], [2.345, 2.781, 5.416], [3.814, 0.568, 5.556], [6.329, 8.657, 10.243], [1.724, 8.516, 9.319], [0.014, 4.71, 10.662], [2.765, 4.144, 6.271], [6.256, 7.944, 6.776], [8.34, 3.634, 9.763], [4.774, 7.134, 19.393], [8.501, 5.274, 8.013], [4.663, 1.552, 11.902], [6.557, 0.323, 5.438], [7.849, 10.387, 6.369], [6.93, 8.94, 11.716], [0.564, 9.452, 11.429], [1.267, 0.123, 5.244], [0.634, 2.592, 9.267], [5.297, 0.058, 7.727], [2.272, 2.344, 8.586], [1.971, 1.234, 7.457], [5.749, 4.013, 6.952], [7.004, 6.656, 6.157], [9.902, 8.315, 11.208], [10.114, 1.755, 23.034], [4.916, 1.768, 17.886], [6.83, 9.949, 15.28], [0.583, 4.987, 19.28], [7.534, 8.744, 17.879], [3.716, 3.504, 23.461], [2.274, 7.002, 21.939], [4.865, 5.252, 23.027], [3.262, 6.524, 18.134], [8.979, 2.301, 14.049], [1.831, 6.963, 19.694], [10.112, 5.254, 23.042], [6.114, 5.253, 21.442], [6.156, 0.002, 23.408], [0.97, 1.837, 19.293], [10.22, 3.184, 18.513], [8.965, 7.005, 23.469], [3.74, 0.462, 15.958], [8.968, 0.011, 23.469], [2.252, -0.063, 19.738], [8.966, 3.503, 23.464], [4.863, 8.749, 23.032], [0.994, 8.872, 19.236], [0.864, 8.747, 21.457], [10.246, 0.154, 19.471], [6.573, 8.328, 16.155], [0.96, 7.514, 15.18], [0.907, 3.506, 23.407], [4.591, 4.967, 18.129], [7.278, 7.058, 19.888], [10.209, 8.775, 17.741], [3.392, 8.751, 21.645], [2.483, 8.706, 17.717], [1.417, 10.115, 15.131], [2.643, 8.593, 15.596], [8.644, 1.755, 21.645], [0.908, 0.004, 23.407], [7.53, 7.004, 21.935], [9.624, 6.082, 18.654], [3.716, 7.002, 23.46], [10.115, 8.753, 23.044], [6.209, 5.46, 19.272], [8.643, 8.756, 21.658], [3.388, 5.252, 21.644], [8.795, -0.19, 18.163], [0.871, 1.753, 21.452], [1.974, 3.48, 19.888], [7.464, -0.024, 19.826], [0.862, 5.257, 21.455], [3.395, 1.751, 21.65], [6.157, 3.509, 23.407], [6.295, 1.659, 19.294], [3.717, 0.0, 23.463], [6.066, 8.709, 19.352], [3.502, 3.548, 15.601], [6.951, 3.561, 19.709], [1.725, 5.236, 17.692], [7.53, 0.005, 21.941], [2.126, 1.468, 17.72], [8.642, 5.255, 21.654], [6.156, 6.999, 23.403], [10.117, 9.202, 15.504], [7.527, 3.505, 21.935], [3.672, 0.08, 18.093], [4.863, 1.752, 23.04], [0.939, 2.623, 15.316], [6.117, 1.759, 21.457], [5.049, 8.996, 17.383], [0.906, 7.004, 23.417], [6.117, 8.748, 21.45], [2.278, 3.502, 21.934], [2.28, 0.001, 21.936], [6.807, 3.222, 15.729], [3.386, 6.583, 16.135], [2.555, 1.961, 15.961], [8.814, 6.228, 17.069], [5.903, 1.284, 15.922], [6.999, 5.845, 17.376], [9.062, 2.762, 16.249], [8.435, 4.657, 12.888], [6.145, 7.982, 12.717], [9.565, 0.498, 16.416], [9.658, 9.809, 13.786], [4.961, -0.058, 19.616], [2.029, 1.71, 12.295], [10.5, 6.944, 11.875], [5.333, 4.755, 16.042], [0.361, 1.129, 13.588], [1.653, 4.906, 15.491], [7.551, 1.434, 17.689], [9.355, 6.2, 13.976], [5.948, 6.688, 14.919]]}, "run_times": ["melt and quench of 2 cells with the learned potential PET-MAD, 64 runs (164 atoms): 2,831 to 5,038 s each on 4 vCPUs (AMD EPYC, Intel Xeon).", "r²SCAN relaxation, 128 runs (164 atoms): 103 to 878 s each on 16 vCPUs (AMD EPYC, Intel Xeon).", "HSE06 single point, 4 runs (164 atoms): 434 to 702 s each on 16 vCPUs (AMD EPYC, Intel Xeon)."]}